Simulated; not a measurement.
{"formula": "La3CuO", "space_group": "Cmcm", "property": "plasma frequency and Fermi velocity", "method": {"name": "r²SCAN", "program": "The DFT code and BoltzTraP2 26.3.1", "known_error": "In our tests on 28 metals, its plasma frequencies missed the measured ones by 13% in the median and were mostly too high, most of all in the magnets Fe and FeSn, at 1.7 and 2.6 times the measured."}, "notes": ["BoltzTraP2 interpolated the bands from 2378 irreducible k-points. The sums over the Fermi surface are at 300 K, without spin–orbit coupling. The plasma frequency is Drude's, unscreened. All electrons are taken to have one mean free path λ, which isn't calculated. Correlations that make electrons heavier are left out.", "These are the figures of the magnetic order that is given, and can change much with that order."], "caution": "The crystal's structure or ground state is in some doubt; see the notes after the results.", "values": {"plasma_frequency_eV": 1.97, "rms_fermi_velocity_1e5_m_per_s": 2.42, "resistivity_times_mean_free_path_1e-16_ohm_m2": 33.7, "lowest_plasma_frequency_eV": 1.62, "highest_plasma_frequency_eV": 2.32, "resistivity_times_mean_free_path_along_best_axis_1e-16_ohm_m2": 24.4, "resistivity_times_mean_free_path_along_worst_axis_1e-16_ohm_m2": 44.8}, "structure": {"cell": {"a": 3.845, "b": 12.719, "c": 9.983}, "sites": [["La", "4c", 0, 0.0662, 0.25], ["La", "8f", 0, 0.3716, 0.0607], ["Cu", "4c", 0, 0.7527, 0.25], ["O", "4a", 0, 0, 0]], "relaxed_in": "r²SCAN", "starting_structure": "a calculated one from the Alexandria database"}, "ground_state": {"method": "r²SCAN", "program": "dft", "energy_above_hull_meV_per_atom": null, "magnetic_order": "antiferromagnetic"}, "notes_on_the_results": {"notes": ["The plasma frequency is 2.32 eV along a, 1.90 along b and 1.62 along c, with a root mean square of 1.97. On their own k-mesh, these sums have 0.62 states per eV and atom at the Fermi level.", "The resistivity times λ is 24.4 × 10⁻¹⁶ Ω m² along a, 39.0 along b and 44.8 along c, with a harmonic mean of 33.7.", "The remaining notes are on the crystal's structure and ground state.", "Each spin is spread over several atoms or lies between them. The spin density's absolute value adds up to 1.34 μB per formula unit, and the moments within atomic spheres, without their signs, to 0.17. The state that counts as parallel spins has a net moment of 0.61 μB per formula unit, though part of that state's own spin density is opposed, so that its absolute value adds up to 0.98. DFT often gives a metal weak moments that the real one lacks, so this one's may not be real.", "In its magnetic order, a distortion strains the crystal by up to 0.7% and shifts atoms by up to 0.04 Å, which is averaged out in the structure that is given."]}, "run_times": {"this_property": ["r²SCAN single point with band energies, 15 runs (20 atoms, 216 k-points, spin-polarised): from 2.0 min (bands at 54 k-points) to 16 min (bands at 454 k-points) on 16 vCPUs (Intel Xeon), summing to 69 min.", "BoltzTraP2, band interpolation and Boltzmann transport, 5 runs (20 atoms, 22 bands): from 7 s (54 irreducible k-points) to 43 s (2,378 irreducible k-points) on 4 vCPUs, summing to 76 s.", "Together these used 19 vCPU-hours."]}}